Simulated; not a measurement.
{"property": "formation energy and charge levels of a defect in a 2D semiconductor or insulator", "host": "monolayer ZrS₂ (1T)", "formula": "ZrS2", "defect": "Ni on a site of S", "symbol": "Ni_S", "series": ["Atoms on a site of S, in monolayer ZrS₂, with what is put in changing", "Monolayers with Ni on the site of an anion, with the host changing"], "method": "Plane-wave PAW DFT in our DFT code, on a free-standing monolayer that repeats only in its plane, with no symmetry and no vibrations. r²SCAN+rVV10 made 76 rough relaxations in a cell of 36 sites at one k-point, from different sites, remade bonds, random moves and net spins, and from the lowest neutral shapes among 120 relaxations in a learned potential. The search had no starts from the learned potential PET-MAD. In 3,051 other cases its starts gave a neutral form over 0.1 eV (4% of a typical gap) below the other first starts' in 1.0%, and such a form of another defect in 2.4%. That test covered only neutral states. r²SCAN+rVV10 relaxed the lowest few at each charge in the main cell of 108 sites at Γ, and HSE06, which has no dispersion here, relaxed the lowest few of those, and each charge's shape at the next. r²SCAN+rVV10 also tried HSE06's lowest. rev-vdW-DF2 relaxed only r²SCAN+rVV10's lowest, or failing that HSE06's. Each of these three functionals has its own lattice, which is held. Forces were brought under 0.025 eV/Å. The charges from −2 to +2 were tried. The screened hybrid is a single point on HSE06's structure. It is r²SCAN with a share of exact exchange that follows the sheet's calculated screening, from 9% at short range to 100% at long range. Spin–orbit coupling is only in the values that name it, which are single points with any moment along the normal. Each listed charge's lowest state in the main cell was tested by our DFT code's search for lower electronic states. A charged cell is corrected to a lone defect by our own form of the dielectric-slab correction (after Komsa and others, Phys. Rev. X 4, 031044), with r²SCAN+rVV10's static polarisabilities and the far atoms' potentials.", "lab_check_and_known_error": "This kind missed its lab check for levels, sites and ionisation energies, and passed it for the type of doping. The levels were measured by tunnelling in Mo and W dichalcogenides on substrates, while these sheets are free, and are themselves uncertain by 0.1 to 0.35 eV. With spin–orbit shifts added, HSE06's one-electron levels missed 21 measured depths by 0.30 eV on average (14% of the gap, against a mark of 10%), mostly by being shallower, and ordered 87% of clearly different pairs rightly. Its charge transition levels missed 12 by 0.29 eV (15%), the screened hybrid's by 0.27 (14%), and both ordered only 55% rightly. HSE06 had the measured type of doping in 24 of 26 cases, and the site, shape or spin in 10 of 14, some of them measured on thicker crystals, and two hosts' ionisation energies missed by 3% on average. Before doubtful measurements were set aside those were 25 of 29, 10 of 15 and, for three hosts, 6%. No formation energy was checked against a measurement. In r²SCAN+rVV10, and mostly in Mo and W dichalcogenides, a cell about twice as large moved formation energies and levels by 0.02 eV on average (under 1% of the mean energy or gap), though a shallow carrier's can move by 0.2. In that functional VASP repeated 49 formation energies to 0.02 eV on average (0.7% of their mean size), and 99 levels to under 0.01 eV (0.3% of the gap). In 59 cases from across this kind, a search with three times the starts found an HSE06 state that was over 0.1 eV lower (4% of a typical gap) at 10 of 195 charges, by up to 0.85 eV, though at none in a Mo or W dichalcogenide.", "definitions": "A defect counts as named while its guests stay near their sites and no other atom leaves its own by most of a bond. Other defects of the same atoms, such as swaps, weren't searched in full. Charge transition levels are thermodynamic, between the lowest shapes and spins found at each charge, and include the weakly screened energy of charging a sheet in vacuum. Of the band gaps, only the screened hybrid's and G₀W₀'s have that energy too, so a level just beyond another method's edge (a negative depth) can be inside a free sheet's gap. The screened hybrid's depths can be a few tenths of an eV too large, as its gap is mostly wider than G₀W₀'s and lacks spin–orbit coupling. A substrate or a dielectric would narrow the gap, and make donors and acceptors shallower. A carrier spreads over the cell if its mean weight on the outer half of the atoms is over 60% of that on all. A charge that is only such a carrier isn't counted, and a method that doesn't hold a charge has no value for its levels. A defect that is positive at mid-gap acts as a donor, and one that is negative as an acceptor, while a neutral one may still be a deep trap. There two charges are given where a level lies within 0.1 eV, and a neutral defect's spread carrier counts as given up. The screening length is 2π times the in-plane polarisability. One-electron levels are Kohn–Sham eigenvalues above that method's valence band, aligned by the far atoms with no charge correction. They're among the ten bands on either side of the last filled one, less those that spread over the cell. Without spin or spin–orbit coupling each holds two electrons. HSE06's solid reservoirs have r²SCAN+rVV10's cells, which are scaled to its own minimum unless they hold layers, chains or molecules. In a limit that is rich in one of the host's elements, the monolayer sets the other's, and no further compound is considered. A method in which the monolayer is unstable against its elements has no such limits. Heights count from the bent sheet, and nearest atoms are in Å from the defect's middle, with z along the normal. Moments are Hirshfeld's. A small v is a vacancy.", "notes": ["The functionals differ over magnetic metals, and HSE06 suits them least, so formation energies from metallic Ni are less sure, though the levels don't rest on that. In HSE06, r²SCAN+rVV10 and rev-vdW-DF2 that metal has 0.9, 0.7 and 0.6 μB, and a cohesion of 3.4, 4.8 and 4.9 eV an atom.", "In HSE06 and r²SCAN+rVV10 neutral Ni_S is metastable, since the same atoms are lower as another defect, which is described at the end. No barrier between them was calculated, and no other neutral value is of that form.", "At the charge +2 the atoms ended in HSE06 as another defect than when neutral, or didn't settle, so the levels and the stable charges leave it out.", "At the charge +1 the atoms ended as another defect than HSE06's, or didn't settle, in r²SCAN+rVV10, rev-vdW-DF2 and r²SCAN+rVV10 with spin–orbit coupling, so those values are left out.", "At the charge -1, r²SCAN+rVV10 didn't hold a further electron at the defect.", "At the charge -2, r²SCAN+rVV10 didn't hold a further electron at the defect."], "host_values": {"lattice_constants_Å": {"HSE06": [3.678], "r²SCAN+rVV10": [3.678], "rev-vdW-DF2": [3.664]}, "bonds_in_HSE06_Å": {"Zr–S": [2.56]}, "band_gap_eV": {"HSE06": 2.05, "screened hybrid": 2.86, "r²SCAN+rVV10": 1.54, "rev-vdW-DF2": 1.14, "r²SCAN+rVV10 with spin–orbit coupling": 1.49, "G₀W₀ from r²SCAN, on HSE06's structure": 2.77}, "valence_band_from_the_vacuum_eV": {"HSE06": -7.11, "screened hybrid": -7.51, "r²SCAN+rVV10": -6.8, "rev-vdW-DF2": -6.59, "r²SCAN+rVV10 with spin–orbit coupling": -6.76}, "static_screening_length_in_r²SCAN+rVV10_Å": 122.3, "carriers_trapped_by_the_perfect_sheet": {"about": "In the same cells and methods, the sheet with no defect was searched for a pair of holes or of electrons that traps itself, from joined atoms and broken bonds, and in HSE06 for a single carrier, from a few distortions. A positive depth means that they are lower trapped than in the band, and a negative one that the state is metastable. No barrier to trapping was calculated, and none of this was checked against a measurement.", "states": [{"carriers": "two holes", "structure_in_HSE06": "Of the host's atoms, these have drawn together: S–S from 3.68 to 2.08 Å. Of the host's atoms, these have drawn apart: S–Zr from 2.56 to 3.67 Å (×2). The sheet bends by 0.3 Å across the cell.", "transition": "(+2/0)", "above_the_valence_band_eV": {"HSE06": -0.04, "screened hybrid": 0.24, "r²SCAN+rVV10": -0.44}}]}, "formation_energy_eV_per_formula_unit": {"HSE06": -5.29, "r²SCAN+rVV10": -5.19, "rev-vdW-DF2": -4.7}}, "formation_energy_when_neutral_eV": {"caution": "Some of these results are doubtful; see the notes after them.", "from fcc Ni and α-S": {"HSE06": 4.08, "r²SCAN+rVV10": 4.27, "rev-vdW-DF2": 3.62}, "on the two limits": "They are lower bounds, since a guest's own compounds with the host's elements may form first, which can raise them by several eV.", "Zr-rich, with Ni from fcc Ni": {"HSE06": 1.43, "r²SCAN+rVV10": 1.67, "rev-vdW-DF2": 1.27}, "S-rich, with Ni from fcc Ni": {"HSE06": 4.08, "r²SCAN+rVV10": 4.27, "rev-vdW-DF2": 3.62}, "notes_on_the_results": {"caution": ["At the charge 0 the same atoms were 0.1 eV lower as another defect, in HSE06, which isn't counted."]}}, "charge_with_the_Fermi_level_at_mid_gap": {"HSE06": "+1", "screened hybrid": "+1"}, "charges_stable_within_the_gap": {"HSE06": [1, 0], "screened hybrid": [1, 0]}, "charge_transition_levels": [{"transition": "(+1/0)", "caution": "Some of these results are doubtful; see the notes after them.", "from_the_vacuum_eV": {"HSE06": -5.38, "screened hybrid": -5.85}, "above_the_valence_band_eV": {"HSE06": 1.73, "screened hybrid": 1.65}, "below_the_conduction_band_eV": {"HSE06": 0.32, "screened hybrid": 1.2}, "notes_on_the_results": {"caution": ["At the charge +1 the same atoms were 0.8 eV lower as another defect, in r²SCAN+rVV10's rough search, which isn't counted. At the charge 0 the same atoms were 0.1 eV lower as another defect, in HSE06, which isn't counted."]}}], "agreement_of_the_methods": "HSE06, r²SCAN+rVV10 and rev-vdW-DF2 agree on the sign of the formation energy from the elements, and span 0.65 eV, or 15% of the largest. HSE06 and screened hybrid agree on its charge at mid-gap. From the vacuum, the 2 functionals' (+1/0) levels span 0.47 eV, or 23% of HSE06's gap.", "states": [{"charge": 1, "method": "HSE06", "net_spin_μB": 1, "structure": "One Ni lies 0.21 Å outwards and 0.23 Å sideways from a site of S, with 3 Zr at 2.75, 2.96 and 3.00 Å. The sheet bends by 0.3 Å across the cell.", "largest_moments_μB": ["Ni 1.06"], "Bader_charges_e": ["Ni -0.24"], "one_electron_levels_in_the_gap_eV": {"HSE06": ["0.30: up, filled, 44% on S, 34% on Ni, 22% on Zr", "0.35: down, filled, 42% on S, 35% on Ni, 23% on Zr"]}, "charge_correction_eV": 0.48, "nearest_atoms": ["Ni 0.00 0.00 1.36", "Zr 0.05 -1.98 -0.55", "Zr 1.97 1.34 -0.45", "Zr -1.88 1.34 -0.49", "S -1.69 -2.84 1.15", "S 1.78 -2.84 1.15", "S -3.45 0.23 1.18", "S 3.56 0.23 1.20", "S -1.74 3.27 1.18", "S 1.83 3.28 1.20", "S -1.84 -0.84 -1.79", "S 1.93 -0.83 -1.78", "S 0.06 2.38 -1.74"]}, {"charge": 0, "method": "HSE06", "net_spin_μB": 0, "structure": "One Ni lies on a site of S, with 3 Zr at 2.59 Å. The sheet bends by 0.2 Å across the cell.", "Bader_charges_e": ["Ni -0.66"], "one_electron_levels_in_the_gap_eV": {"HSE06": ["0.20: filled, 46% on S, 31% on Ni, 23% on Zr"], "r²SCAN+rVV10 with spin–orbit coupling": []}, "nearest_atoms": ["Ni 0.00 0.00 1.22", "Zr 0.00 -2.06 -0.33", "Zr 1.80 1.05 -0.32", "Zr -1.81 1.05 -0.31", "S 1.77 -3.07 1.25", "S -1.78 -3.07 1.25", "S 3.56 0.02 1.26", "S -1.79 3.10 1.27", "S -3.57 0.02 1.26", "S 1.78 3.10 1.26", "S 1.89 -1.07 -1.71", "S -1.90 -1.07 -1.71", "S 0.00 2.20 -1.70"]}], "the_same_neutral_atoms_as_another_defect": {"lower_by_eV": {"HSE06": 0.06, "r²SCAN+rVV10": 0.1}, "method": "HSE06", "net_spin_μB": 0, "structure": "One Ni lies 0.02 Å beyond the sheet's outer plane of atoms, in line with a site of S on the sheet's far side along the normal, with 2 S at 2.18 Å and 3 Zr at 2.66 Å. A site of S is empty, and around it Zr–Zr is 3.72 and 4.00 (×2) Å, against 3.68 Å in the perfect sheet. The sheet bends by 0.2 Å across the cell."}, "run_times": ["r²SCAN+rVV10 single point in our DFT code (36 atoms): 11 s on 4 vCPUs (AMD EPYC).", "r²SCAN+rVV10 rough relaxations of the search, up to eight in turn, in our DFT code, 21 runs (36 atoms): 47 to 2,193 s each on 4 vCPUs (AMD EPYC 9755).", "relaxations with a learned potential, and not DFT (36 atoms): 4 s on one shared H100.", "r²SCAN+rVV10 single point in our DFT code, 5 runs (108 atoms): 29 to 130 s each on 16 vCPUs (AMD EPYC, AMD EPYC 9755).", "r²SCAN+rVV10 relaxation in our DFT code, 10 runs (108 atoms): 101 to 1,120 s each on 16 vCPUs (AMD EPYC 9755, Intel Xeon 6975P-C).", "HSE06 single point in our DFT code (108 atoms): 15 s on one H200.", "HSE06 relaxation in our DFT code, 13 runs (108 atoms): 13 to 55 s each on one H100.", "r²SCAN+rVV10 search for a lower electronic state in our DFT code, 4 runs (108 atoms): 562 to 994 s each on 16 vCPUs (AMD EPYC 9755, Intel Xeon 6975P-C).", "HSE06 search for a lower electronic state in our DFT code, 4 runs (108 atoms): 53 to 78 s each on one H100.", "screened hybrid single point in our DFT code (108 atoms): 24 s on one H100.", "screened hybrid single point with a search for a lower electronic state in our DFT code, 3 runs (108 atoms): 46 to 141 s each on one H100.", "rev-vdW-DF2 single point in our DFT code (108 atoms): 21 s on 16 vCPUs (AMD EPYC).", "rev-vdW-DF2 relaxation with a search for a lower electronic state in our DFT code, 3 runs (108 atoms): 82 to 338 s each on 16 vCPUs (AMD EPYC 9755, Intel Xeon 6975P-C).", "r²SCAN+rVV10 spin–orbit single point in our DFT code (108 atoms): 16 s on one H200.", "r²SCAN+rVV10 spin–orbit single point with a search for a lower electronic state in our DFT code, 3 runs (108 atoms): 19 to 33 s each on one H100."]}